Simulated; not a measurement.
{"molecule": "BCl(NMe2)2", "what": "The cross section and rate for the ionisation of chlorobis(dimethylamino)borane by electrons, with its polarisability, in the gas", "formula": "C4H12BClN2", "ligands": {"NMe2": "dimethylamido"}, "about": "Each species is calculated as one molecule in vacuum, in its lowest form found. Molecules are chosen to fill series, and some have never been made.", "series": ["The ions of MCl(NMe2)2, in the gas", "The ions of B(NMe2)2X, in the gas", "The ions of BClX2, in the gas", "The ions of BCl₃₋ₙ(NMe2)ₙ, in the gas", "The ions of BCl(NMe2)ₙ, in the gas"], "method": {"structure": "The lowest form found of the neutral, a singlet, from starts that the learned potential OrbMol-v2 proposed. It was relaxed in ωB97X-D3(BJ), in PySCF.", "cross_section": "The binary-encounter-Bethe (BEB) model of Kim and Rudd (Phys. Rev. A 50, 3954), a formula with no fitted constant, on the binding and kinetic energies of Hartree–Fock orbitals from PySCF 2.15.1. Those are in def2-TZVP. The level with the largest share (100%) of the orbital that ωB97X-D3(BJ)'s ion lacks is moved to ωB97M-V's vertical ionisation energy, as is any that lies above that, and the others keep Hartree–Fock's energies, which are often too deep. The rates depend strongly on those levels, so they're rougher than the peak. It's the total over all the ions that a collision gives, but leaves out excitation followed by autoionisation. Orbitals of like energies are listed together. Atoms beyond Ne have that basis uncontracted, and SBKJC core potentials, after Huo and Kim (Chem. Phys. Lett. 319, 576). Ionisation from those cores is left out.", "on_G₀W₀'s_levels": "The same sum, on ωB97X-D3(BJ)'s orbitals in that basis, with their binding energies from PySCF's G₀W₀ (density-fitted, by analytic continuation), and with no level moved. Each estimates a band of the photoelectron spectrum, without spin–orbit coupling, though beyond about 20 eV a real band often breaks up into satellites. Levels that DFT puts deeper than 40 eV only keep DFT's energies, and are marked so. A level's make-up is Löwdin's, in the free atoms' orbitals.", "dipole_and_polarisability": "ωB97M-V without its VV10 term, in PySCF, with all electrons in x2c-TZVPPall and diffuse functions. The polarisability is the electronic part alone, from the dipole in small static fields."}, "checks_against_measurements": ["On 13 measured peak cross sections of main-group molecules (etchants, CO2 and halides of Si, Ga, Ge and Sn), BEB on Hartree–Fock's levels is off by a mean of 1.54 Å² (20.6%), and it misses the limits that were set beforehand (20% in values, 50% in their differences, and 85% of those with the right sign). Its mean signed error is -9.8%, and its largest is 3.71 Å². Its differences between related molecules are 38% off, and 10 of the 11 that are clearly not zero have the right sign. On those 13, BEB on G₀W₀'s levels is off by 22.7%, and misses the limits too. On 7 more (alcohols, oxides of nitrogen and C2H2), which are too few to judge, the two are off by 12.5% and 20.6%, or 16.1% and 19.5% with a rough value for SiMe4.", "The rates, and the cross sections away from the peak, aren't checked.", "On 240 measured photoelectron bands up to 20 eV, of 50 small closed-shell molecules with no metal (matched in order), G₀W₀ is off by a mean of 0.24 eV (1.6%) and at most 1.0 eV, which passes the limit of 3% that was set beforehand. On 58 measured first bands of closed shells, many with heavy atoms, G₀W₀ is off by a mean of 0.15 eV (1.3%) and at most 0.5 eV, which passes the limit of 3% that was set beforehand. Radicals' aren't checked.", "On 16 measured polarisabilities (of hydrides, halides, three metallocenes and OsO4), ωB97M-V is off by a mean of 0.31 Å³ (3.6%), which passes the limit of 6% that was set beforehand, as do its trends. It had no case like this one, so this counts as unchecked."], "vertical_ionisation_energy_eV": {"ωB97M-V": 8.2, "PBE0-D3(BJ)": 7.91, "r²SCAN-D4": 7.72, "B2GP-PLYP-D3(BJ)": 8.13, "CCSD(T)": 8.23}, "Hartree–Fock_orbitals_[binding_eV,kinetic_eV,electrons]": [[9.4, 43.3, 2, "moved to the ionisation energy"], [10.5, 36.2, 2], [11.8, 26.2, 2], [12.6, 24.4, 2], [13.8, 34.6, 4], [14.2, 32.4, 4], [14.8, 27.8, 4], [15.3, 29.6, 2], [16.1, 35.1, 2], [16.8, 30.1, 2], [17.2, 28.3, 4], [18.0, 31.8, 2], [19.0, 34.9, 2], [23.2, 40.1, 2], [24.2, 38.5, 2], [26.0, 37.0, 4], [29.2, 16.5, 2], [32.6, 48.5, 2], [33.4, 46.3, 2], [207.9, 296.7, 2], [306.2, 436.0, 8], [423.1, 601.8, 4]], "BEB_cross_section_Å²": {"10 eV": 0.318, "12 eV": 0.836, "15 eV": 2.33, "20 eV": 6.49, "30 eV": 12.9, "50 eV": 18.6, "70 eV": 19.9, "100 eV": 19.4, "200 eV": 15.5, "500 eV": 9.07, "1000 eV": 5.5}, "its_peak": {"eV": 76, "Å²": 19.9}, "BEB_rate_coefficient_for_Maxwellian_electrons_m³_per_s": {"kT = 2 eV": {"value": 5.1e-16, "with_the_methods'_highest_and_lowest_ionisation_energies": [5.1e-16, 6.4e-16]}, "kT = 3 eV": {"value": 3.8e-15, "with_the_methods'_highest_and_lowest_ionisation_energies": [3.7e-15, 4.2e-15]}, "kT = 5 eV": {"value": 2.4e-14, "with_the_methods'_highest_and_lowest_ionisation_energies": [2.4e-14, 2.6e-14]}, "kT = 10 eV": {"value": 1.3e-13, "with_the_methods'_highest_and_lowest_ionisation_energies": [1.3e-13, 1.3e-13]}}, "on_G₀W₀'s_levels": {"G₀W₀_levels_[binding_eV,kinetic_eV,electrons,make-up]": [[8.5, 44.8, 2, "75% N 2p"], [9.7, 36.6, 2, "46% N 2p, 26% Cl 3p"], [11.1, 26.7, 2, "89% Cl 3p"], [11.8, 24.7, 2, "66% Cl 3p"], [12.8, 35.4, 2, "33% Cl 3p, 25% C 2p"], [13.2, 35.0, 4, "46% C 2p, 30% H 1s"], [13.5, 31.5, 2, "48% C 2p, 33% H 1s"], [14.1, 28.3, 4, "57% C 2p, 36% H 1s"], [14.3, 30.3, 2, "43% C 2p, 25% H 1s"], [15.0, 36.0, 2, "49% C 2p, 28% N 2p"], [15.6, 29.5, 2, "50% C 2p, 23% H 1s"], [15.9, 27.7, 2, "45% C 2p, 24% N 2p"], [15.9, 30.7, 2, "37% C 2p, 24% N 2p"], [16.6, 32.2, 2, "38% C 2p, 30% N 2p"], [17.4, 35.2, 2, "33% C 2p, 29% N 2p"], [20.7, 41.3, 2, "31% H 1s, 25% C 2s"], [21.5, 39.5, 2, "25% H 1s, 25% C 2s"], [23.1, 38.1, 4, "47% C 2s, 30% H 1s"], [24.6, 16.9, 2, "73% Cl 3s"], [27.9, 49.2, 2, "44% N 2s, 22% C 2s"], [28.5, 46.7, 2, "45% N 2s, 20% C 2s"], [187.2, 296.2, 2, "99% B 1s", "DFT's"], [280.2, 435.5, 8, "99% C 1s", "DFT's"], [392.0, 601.3, 4, "100% N 1s", "DFT's"]], "BEB_cross_section_Å²": {"10 eV": 0.28, "12 eV": 0.983, "15 eV": 3.04, "20 eV": 7.96, "30 eV": 15.2, "50 eV": 21.1, "70 eV": 22.3, "100 eV": 21.6, "200 eV": 17.0, "500 eV": 9.9, "1000 eV": 5.98}, "its_peak": {"eV": 73, "Å²": 22.3}, "BEB_rate_coefficient_for_Maxwellian_electrons_m³_per_s": {"kT = 2 eV": 5.9e-16, "kT = 3 eV": 4.5e-15, "kT = 5 eV": 2.9e-14, "kT = 10 eV": 1.5e-13}, "agreement": "Its first level, at 8.48 eV, is 3% above ωB97M-V's vertical ionisation energy. Its peak is 12% above that on Hartree–Fock's levels, and its rate at kT = 3 eV is 20% above theirs."}, "in_ωB97M-V": {"dipole_moment_D": 2.48, "mean_polarisability_Å³": 14.6}, "atoms_in_ωB97X-D3(BJ)_Å": "B 0.000 0.000 0.000; Cl -1.315 1.126 0.522; C -0.616 -1.635 1.836; N 0.294 -1.105 0.836; C 1.605 -1.727 0.886; H -0.246 -1.439 2.859; H -1.609 -1.182 1.736; H -0.720 -2.729 1.719; H 2.333 -1.152 0.301; H 1.592 -2.768 0.513; H 1.965 -1.754 1.931; C 1.284 -0.745 -2.035; N 0.666 0.284 -1.217; C 0.674 1.588 -1.857; H 1.052 -1.744 -1.647; H 2.383 -0.633 -2.091; H 0.892 -0.687 -3.066; H 0.247 2.348 -1.194; H 1.707 1.886 -2.108; H 0.089 1.577 -2.795", "run_times": ["ωB97X-D3(BJ) relaxations of a neutral species, with its vibrations, and its single points in four functionals and with spin–orbit coupling, and its ions at that structure, its Hartree–Fock orbitals and its dipole in small fields, in PySCF (20 atoms): 553 s on 8 vCPUs (AMD EPYC).", "ωB97X-D3(BJ) single points of a neutral and its cation, with the neutral's Hartree–Fock orbitals and G0W0 levels, in PySCF (20 atoms): 167 s on 8 vCPUs (AMD EPYC)."]}